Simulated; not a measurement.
{"series": "Guests making the same hops into vacancies of amorphous Ru₃₇Ta₃₇N₂₆, in which only the guest changes", "guest": "Li", "host": "amorphous Ru₃₇Ta₃₇N₂₆", "what": "One Li atom on a site of Ru or Ta, hopping into a vacancy of that site's element beside it. A real glass needn't diffuse by vacancies, which can close up, above all when it's warm.", "method": "Plane-wave PAW DFT in our DFT code, in neutral cells at the host's own lattice, with a Gaussian smearing of 0.1 eV and no vibrational terms. r²SCAN relaxed the atoms to about 0.025 eV/Å, and ran climbing-image elastic bands to 0.06, at the one k-point (¼, ¼, ¼) and without the program's default test that a top has only one unstable direction. Its energies are single points with a search for lower electronic states, on a shifted 2×2×2 mesh, with a smooth cutoff centred on 510 eV, and are extrapolated to no smearing. PBEsol and RPBE have the same structures, scaled to the host's volume in that functional, with no relaxation or search of their own, so a very low barrier can come out negative. They start from r²SCAN's state, or for a foreign guest from V to Ni afresh, with a moment on it.", "search": "The learned potential PET-MAD-S 1.6 tried 24 random vacancies, each with up to three of its nearest like atoms. 21 stayed open at both ends of a hop with a barrier, and each took its easiest such hop. r²SCAN ran 12 of them for the host's own atom, and these are among those that it confirmed. So they aren't a fair sample of all its sites, and probably favour that atom over a guest. A guest starts from that atom's band. The potential also relaxed three bowed paths for it, and r²SCAN ran the lowest that went another way, if that was about as low. Other neighbours' hops, and the vacancy's way back round the guest, weren't tried.", "definitions": "The substitution energy is that of exchanging a host atom for the guest, with both elements as reservoirs. It and the binding count from any lower state to which the host relaxed once its atom was put back (host_settled_by_eV). A vacancy's formation energy is against its own element too. The binding is positive where the guest makes the vacancy cheaper to form. The barrier is the path's top over its start. The activation over the host's own atom is the guest's barrier, less that atom's on the same hop and less the binding. An element's reference is its crystal, relaxed in each functional: body-centred cubic Li; hexagonal close-packed Ru; body-centred cubic Ta. A rate is (kT/h) exp(−barrier/kT), with that prefactor assumed, for a guest that is already at the start. It ignores the hop back, and so is no rate of diffusion. Neighbours lie within 0.45 Å of the sum of the two covalent radii. Charges and volumes are Bader's, and are null where the program warned of unstable basins at or beside the guest, and for Be, whose charges proved erratic. Moments are Hirshfeld's, and in a host that is otherwise no magnet a small one on the cell alone may be an artefact. atoms_near lists those within 3.6 Å of the guest, by their x, y and z from it in Å. band is at the one k-point, and gives each image's distance of the guest from its start in Å, and its energy in eV. Of the other bands, an unfinished one was usually stopped as too high, so its top is no saddle, and one to no well ends under 0.05 eV below its top. band's_warnings are the program's own codes. estimated_change_at_a_relaxed_volume_eV comes from the pressures and the bulk modulus, and isn't included in any value.", "lab_check": "This sort of host hasn't been checked. In metallic glasses, changes between guests in the main method's mean activation over the host's own atom missed those in measured activation energies of diffusion by 105% of their size.", "known_errors": "Sites differ, and one guest's barriers in one host scatter by a median 60% of their mean. A missed path leaves a barrier too high. Twice as many bowed paths from another seed moved 48 barriers by a mean of 0.000 eV (0.0% of their mean size). Going from the one k-point to the mesh moved 1309 barriers of voids and vacancies by a mean of 0.05 eV (5% of their mean size), and a 3×3×3 mesh then moved 16 voids' barriers by a mean of 0.02 eV (1% of their mean size). VASP's r²SCAN, on the same structures, differed from 23 barriers by a mean of 0.005 eV (0.5% of their mean size). The test of a top's order left 13 voids' barriers unchanged, 12 of them in metallic glasses. Three more, in trial cells of nitrides, gave no comparison, as the repeat found a lower start. No larger cell was tried.", "the_host": {"cells": "3 periodic cells with no surface, chosen from four or five for a low energy and no strong Bragg peak, though so small a cell can be partly ordered or demixed. Learned potentials quenched them from the melt (NEP89, under 1 GPa, at about 40 and 100 K/ps), with springs to keep hot anions from pairing. The learned PET-MAD-S 1.6 annealed each briefly and kept whichever of 540 or more local disturbances, swaps of unlike atoms among them, lowered it, and r²SCAN relaxed it to about zero stress. Such a glass can still settle further, and a deposited film can be more porous, less pure or crystalline.", "atoms_in_a_cell": {"N": 28, "Ru": 40, "Ta": 40}, "in_r²SCAN_without_spin": {"density_g_cm3": 13.24, "one_cell's_rough_bulk_modulus_GPa": 230, "states_at_the_Fermi_level_per_eV_and_atom": 0.48, "mean_Bader_charges_e": {"N": -1.59, "Ru": -0.57, "Ta": 1.68}}}, "over_the_hops": {"on_Ru_sites": {"substitution_energy_eV": {"count": 2, "mean": {"r²SCAN": 0.54, "PBEsol": 0.58, "RPBE": 0.48}, "r²SCAN's_range": [0.38, 0.7], "r²SCAN's_standard_error": 0.16, "methods'_agreement_beyond_0.05_eV": {"on_each_member's_sign": {"agree": 2, "disagree": 0}, "on_each_pair's_order": {"agree": 1, "disagree": 0}}}, "binding_to_the_vacancy_eV": {"count": 1, "mean": {"r²SCAN": 0.39, "PBEsol": 0.19, "RPBE": 0.32}, "methods'_agreement_beyond_0.05_eV": {"on_each_member's_sign": {"agree": 1, "disagree": 0}}}, "barrier_eV": null, "activation_over_the_host's_own_atom_eV": null}, "on_Ta_sites": {"substitution_energy_eV": {"count": 2, "mean": {"r²SCAN": 1.15, "PBEsol": 1.4, "RPBE": 1.04}, "r²SCAN's_range": [1.01, 1.29], "r²SCAN's_standard_error": 0.14, "methods'_agreement_beyond_0.05_eV": {"on_each_member's_sign": {"agree": 2, "disagree": 0}, "on_each_pair's_order": {"agree": 1, "disagree": 0}}}, "binding_to_the_vacancy_eV": {"count": 2, "mean": {"r²SCAN": -0.24, "PBEsol": -0.11, "RPBE": -0.18}, "r²SCAN's_range": [-0.42, -0.06], "r²SCAN's_standard_error": 0.18, "methods'_agreement_beyond_0.05_eV": {"on_each_member's_sign": {"agree": 1, "disagree": 1}, "on_each_pair's_order": {"agree": 1, "disagree": 0}}}, "barrier_eV": {"count": 2, "mean": {"r²SCAN": 0.23, "PBEsol": 0.22, "RPBE": 0.21}, "r²SCAN's_range": [0.21, 0.26], "r²SCAN's_standard_error": 0.03, "methods'_agreement_beyond_0.05_eV": {"on_each_member's_sign": {"agree": 2, "disagree": 0}, "on_each_pair's_order": {"agree": 0, "disagree": 0, "too_close_to_tell": 1}}}, "activation_over_the_host's_own_atom_eV": {"count": 2, "mean": {"r²SCAN": -1.03, "PBEsol": -1.23, "RPBE": -1.11}, "r²SCAN's_range": [-1.14, -0.92], "r²SCAN's_standard_error": 0.11, "methods'_agreement_beyond_0.05_eV": {"on_each_member's_sign": {"agree": 2, "disagree": 0}, "on_each_pair's_order": {"agree": 1, "disagree": 0}}}}}, "hops": [{"hop": 1, "cell": 1, "between_sites_of": "Ru", "no_barrier": "The guest hardly rests at its start, as its path rises by under 0.05 eV, on the band or in the single points.", "no_binding": "The pair falls from its start with hardly any barrier, so that is no resting place.", "substitution_energy_eV": {"r²SCAN": 0.7, "PBEsol": 0.81, "RPBE": 0.69}, "barrier_of_the_host's_own_atom_eV": {"r²SCAN": 0.83, "PBEsol": 0.74, "RPBE": 0.73}, "vacancy's_formation_energy_with_no_guest_eV": {"PBEsol": 1.61, "RPBE": 1.44}, "in_r²SCAN": {"with_no_vacancy": {"distance_from_the_site_Å": 0.1, "neighbours": {"Ru": {"count": 7, "shortest_Å": 2.47, "mean_Å": 2.76}, "Ta": {"count": 5, "shortest_Å": 2.63, "mean_Å": 2.86}}, "charge_e": 0.82, "volume_Å³": 2.8, "moment_μB": 0.0}, "at_the_start": {"neighbours": {"Ru": {"count": 5, "shortest_Å": 2.53, "mean_Å": 2.78}, "Ta": {"count": 5, "shortest_Å": 2.64, "mean_Å": 2.89}}, "charge_e": 0.83, "volume_Å³": 3.1, "moment_μB": 0.0, "atoms_near": "Ru 0.13 -0.98 2.33; Ta 2.18 1.48 0.14; Ru -0.57 -2.59 0.02; Ru -1.69 1.34 -1.61; Ta -2.39 -0.85 0.90; Ta 0.63 0.48 -2.60; Ru 0.93 1.58 2.28; Ru -1.65 1.07 2.41; Ta -1.77 -1.26 -2.25; Ta -0.85 3.11 0.45; Ru 0.69 2.92 -1.65; Ru 2.95 -0.80 -1.65"}}}, {"hop": 2, "cell": 1, "between_sites_of": "Ta", "doubts": ["Some of these results are doubtful; see the notes after them."], "barrier_eV": {"r²SCAN": 0.26, "PBEsol": 0.23, "RPBE": 0.27}, "end_over_start_eV": {"r²SCAN": 0.23, "PBEsol": 0.22, "RPBE": 0.22}, "substitution_energy_eV": {"r²SCAN": 1.01, "PBEsol": 1.25, "RPBE": 0.93}, "binding_to_the_vacancy_eV": {"r²SCAN": -0.06, "PBEsol": 0.12, "RPBE": -0.02}, "activation_over_the_host's_own_atom_eV": {"r²SCAN": -1.14, "PBEsol": -1.32, "RPBE": -1.28}, "barrier_of_the_host's_own_atom_eV": {"r²SCAN": 1.47, "PBEsol": 1.43, "RPBE": 1.57}, "vacancy's_formation_energy_with_no_guest_eV": {"r²SCAN": 2.0, "PBEsol": 2.26, "RPBE": 1.8}, "log10_of_the_hop's_rate_per_s": {"100 °C": {"r²SCAN": 9.3, "PBEsol": 9.7, "RPBE": 9.2, "spread": 0.5}, "400 °C": {"r²SCAN": 11.2, "PBEsol": 11.4, "RPBE": 11.1, "spread": 0.3}}, "in_r²SCAN": {"with_no_vacancy": {"distance_from_the_site_Å": 0.1, "neighbours": {"N": {"count": 3, "shortest_Å": 2.03, "mean_Å": 2.26}, "Ru": {"count": 4, "shortest_Å": 2.67, "mean_Å": 2.89}, "Ta": {"count": 7, "shortest_Å": 2.73, "mean_Å": 3.08}}, "charge_e": 0.87, "volume_Å³": 3.1, "moment_μB": 0.0}, "at_the_start": {"neighbours": {"N": {"count": 2, "shortest_Å": 1.93, "mean_Å": 1.95}, "Ru": {"count": 4, "shortest_Å": 2.58, "mean_Å": 2.8}, "Ta": {"count": 5, "shortest_Å": 2.81, "mean_Å": 3.05}}, "charge_e": 0.86, "volume_Å³": 3.0, "moment_μB": 0.0, "atoms_near": "N -1.04 -1.60 -0.22; N -1.17 1.51 -0.47; Ru 0.27 2.49 0.59; Ru 0.21 1.78 -2.03; Ta 0.44 -2.49 -1.21; Ru 1.90 -0.55 -2.03; N 1.24 -2.49 0.80; Ta 2.78 1.09 0.15; N -1.90 -0.39 2.28; Ta -0.75 -2.35 1.73; Ta -2.14 1.73 1.36; Ru 1.64 -1.10 2.36; Ta -0.38 0.41 3.35; Ru 1.74 1.65 2.46; Ta -2.69 -2.06 -1.22"}, "at_the_top": {"neighbours": {"N": {"count": 3, "shortest_Å": 2.07, "mean_Å": 2.16}, "Ru": {"count": 2, "shortest_Å": 2.46, "mean_Å": 2.73}, "Ta": {"count": 4, "shortest_Å": 2.79, "mean_Å": 3.02}}, "charge_e": 0.87, "volume_Å³": 3.2, "moment_μB": 0.0, "atoms_near": "N -0.17 1.64 1.25; N -0.06 -1.45 1.57; N -2.03 -0.62 -0.83; Ru 1.32 2.07 -0.18; Ta -1.74 -2.07 0.69; Ta 1.48 -2.35 0.70; Ru 2.95 -0.47 -0.19; Ta -1.19 -1.70 -2.44; Ta -3.10 0.73 0.61; Ru 1.41 -1.90 -2.26; Ru 2.32 0.83 -2.22; N -2.51 2.21 -0.77; Ta -2.23 1.07 -2.47; Ta -1.07 3.31 0.43"}, "moving_most_across_the_top": "Ta, 6.8 Å from the guest", "at_the_end": {"neighbours": {"N": {"count": 3, "shortest_Å": 2.09, "mean_Å": 2.17}, "Ru": {"count": 2, "shortest_Å": 2.47, "mean_Å": 2.73}, "Ta": {"count": 4, "shortest_Å": 2.8, "mean_Å": 3.03}}, "charge_e": 0.87, "volume_Å³": 3.2, "moment_μB": 0.0}, "jump_Å": 2.16, "neighbours_left_behind": 6, "other_atoms_that_moved_over_1_Å": [], "band": [[0.0, 0.0], [0.5, 0.11], [1.1, 0.3], [1.7, 0.31], [2.1, 0.28], [2.1, 0.36], [2.2, 0.34]], "other_bands'_tops_eV": ["0.36 (to no well)"], "moved_with_spin": false, "rise_in_the_cell's_pressure_from_start_to_top_GPa": -0.37, "estimated_change_at_a_relaxed_volume_eV": {"barrier": -0.04}}, "notes_on_the_results": {"doubts": ["The motion across the top is chiefly that of other atoms, so the barrier of the hopping atom's own step may differ.", "The end lies under 0.05 eV below the top, on the band or in the single points, so the guest may fall straight back."]}}, {"hop": 3, "cell": 2, "between_sites_of": "Ta", "barrier_eV": {"r²SCAN": 0.21, "PBEsol": 0.2, "RPBE": 0.15}, "end_over_start_eV": {"r²SCAN": 0.1, "PBEsol": 0.04, "RPBE": -0.01}, "substitution_energy_eV": {"r²SCAN": 1.29, "PBEsol": 1.55, "RPBE": 1.15}, "binding_to_the_vacancy_eV": {"r²SCAN": -0.42, "PBEsol": -0.34, "RPBE": -0.34}, "activation_over_the_host's_own_atom_eV": {"r²SCAN": -0.92, "PBEsol": -1.14, "RPBE": -0.94}, "barrier_of_the_host's_own_atom_eV": {"r²SCAN": 1.54, "PBEsol": 1.68, "RPBE": 1.43}, "vacancy's_formation_energy_with_no_guest_eV": {"r²SCAN": 2.91, "PBEsol": 3.19, "RPBE": 2.65}, "log10_of_the_hop's_rate_per_s": {"100 °C": {"r²SCAN": 10.1, "PBEsol": 10.1, "RPBE": 10.9, "spread": 0.8}, "400 °C": {"r²SCAN": 11.6, "PBEsol": 11.6, "RPBE": 12.0, "spread": 0.4}}, "in_r²SCAN": {"with_no_vacancy": {"distance_from_the_site_Å": 0.4, "neighbours": {"N": {"count": 3, "shortest_Å": 2.05, "mean_Å": 2.08}, "Ru": {"count": 3, "shortest_Å": 2.86, "mean_Å": 2.96}, "Ta": {"count": 5, "shortest_Å": 2.92, "mean_Å": 3.04}}, "charge_e": 0.88, "volume_Å³": 3.3, "moment_μB": 0.0}, "at_the_start": {"neighbours": {"N": {"count": 3, "shortest_Å": 1.89, "mean_Å": 2.08}, "Ru": {"count": 2, "shortest_Å": 2.82, "mean_Å": 2.83}, "Ta": {"count": 3, "shortest_Å": 2.95, "mean_Å": 3.04}}, "charge_e": 0.88, "volume_Å³": 3.3, "moment_μB": 0.0, "atoms_near": "N -0.79 -1.66 0.43; N 0.25 2.06 0.58; N 2.20 -0.12 0.00; Ru -1.27 2.39 -0.79; Ru -0.35 0.42 -2.79; Ta 2.11 0.91 -1.84; Ta 2.07 1.70 1.32; Ta -2.69 -1.69 0.02; Ru -2.75 0.61 -1.93; N -2.98 -0.45 1.71; Ta 2.90 -1.94 0.16; Ta -0.28 -3.46 0.49"}, "at_the_top": {"neighbours": {"N": {"count": 2, "shortest_Å": 1.86, "mean_Å": 2.0}, "Ru": {"count": 1, "shortest_Å": 2.6, "mean_Å": 2.6}, "Ta": {"count": 4, "shortest_Å": 2.81, "mean_Å": 2.99}}, "charge_e": 0.88, "volume_Å³": 3.4, "moment_μB": 0.0}, "moving_most_across_the_top": "the guest", "at_the_end": {"neighbours": {"N": {"count": 2, "shortest_Å": 2.03, "mean_Å": 2.15}, "Ru": {"count": 5, "shortest_Å": 2.71, "mean_Å": 2.83}, "Ta": {"count": 4, "shortest_Å": 2.69, "mean_Å": 3.1}}, "charge_e": 0.87, "volume_Å³": 3.3, "moment_μB": 0.0}, "jump_Å": 2.37, "neighbours_left_behind": 4, "other_atoms_that_moved_over_1_Å": [], "band": [[0.0, 0.0], [0.3, 0.05], [0.6, 0.15], [0.8, 0.2], [1.1, 0.23], [1.5, 0.2], [1.8, 0.17], [2.1, 0.14], [2.4, 0.12]], "moved_with_spin": false, "rise_in_the_cell's_pressure_from_start_to_top_GPa": 0.37, "estimated_change_at_a_relaxed_volume_eV": {"barrier": 0.01}}}, {"hop": 4, "cell": 3, "between_sites_of": "Ru", "no_barrier": "From both sites the guest relaxed to within 1 Å of one place, so it makes no hop between them.", "substitution_energy_eV": {"r²SCAN": 0.38, "PBEsol": 0.35, "RPBE": 0.27}, "binding_to_the_vacancy_eV": {"r²SCAN": 0.39, "PBEsol": 0.19, "RPBE": 0.32}, "barrier_of_the_host's_own_atom_eV": {"r²SCAN": 2.09, "PBEsol": 2.05, "RPBE": 1.98}, "vacancy's_formation_energy_with_no_guest_eV": {"r²SCAN": 0.49, "PBEsol": 0.74, "RPBE": 0.46}, "in_r²SCAN": {"with_no_vacancy": {"distance_from_the_site_Å": 0.5, "neighbours": {"N": {"count": 2, "shortest_Å": 2.14, "mean_Å": 2.27}, "Ru": {"count": 2, "shortest_Å": 2.66, "mean_Å": 2.72}, "Ta": {"count": 7, "shortest_Å": 2.87, "mean_Å": 3.02}}, "charge_e": 0.86, "volume_Å³": 3.3, "moment_μB": 0.0}, "at_the_start": {"neighbours": {"N": {"count": 2, "shortest_Å": 1.92, "mean_Å": 1.96}, "Ru": {"count": 3, "shortest_Å": 2.81, "mean_Å": 2.95}, "Ta": {"count": 7, "shortest_Å": 2.77, "mean_Å": 2.99}}, "charge_e": 0.85, "volume_Å³": 3.0, "moment_μB": 0.0}}}], "run_times": ["r²SCAN relaxations and elastic bands in our DFT code, for a hop into a vacancy, 4 runs (107 atoms): 36 to 71 s each on one H200.", "searches for lower electronic states, and single points in r²SCAN, PBEsol and RPBE, in our DFT code, 6 runs (107 to 108 atoms): 45 to 153 s each on one H200.", "a search for paths on the learned potential PET-MAD-S 1.6, 4 runs (107 atoms): 78 to 348 s each on 4 vCPUs (AMD EPYC, Intel Xeon).", "r²SCAN relaxations and elastic bands in our DFT code, for a hop into a vacancy, 4 runs (107 atoms): 38 to 82 s each on one H100.", "searches for lower electronic states, and single points in r²SCAN, PBEsol and RPBE, in our DFT code, 9 runs (107 to 108 atoms): 47 to 172 s each on one H100.", "r²SCAN relaxations in our DFT code, of a guest on the host's site, 4 runs (108 atoms): 400 to 889 s each on 8 vCPUs (AMD EPYC, Intel Xeon).", "r²SCAN relaxation of an element's crystal in our DFT code, 3 runs (1 to 2 atoms): 8 to 12 s each on 8 vCPUs (AMD EPYC).", "PBEsol relaxation of an element's crystal in our DFT code, 3 runs (1 to 2 atoms): 7 to 9 s each on 8 vCPUs (AMD EPYC).", "RPBE relaxation of an element's crystal in our DFT code, 3 runs (1 to 2 atoms): 6 to 9 s each on 8 vCPUs (AMD EPYC)."]}